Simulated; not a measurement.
{"formula": "C9H5CrNO4", "space_group": "P2_1/c", "property": "relaxed structure and formation energy", "method": {"name": "r²SCAN+rVV10", "program": "dft", "known_error": "On molecular and organic crystals with hydrogen in our tests, none with a Hubbard U, it put 14 formation energies 0.1 eV per atom below their measured enthalpies, and made volumes 5% too small, on average. Its competing phases and elements may have used any of our builds. Put on one zero, their energies agreed within 0.13 meV per atom in nine of ten, but about one magnetic run in fifty ended in another state."}, "notes": ["The hull is built from a list of measured and predicted phases of these elements, in the same method. Most of those were relaxed by a learned potential and then loosely by DFT, which in a few left the potential's cell as it was.", "In our tests the cohesive energies of 22 transition metals missed by 0.4 eV per atom on average, and a compound carries its elements' errors in proportion.", "The formation energy leaves out zero-point energy, which matters with so much hydrogen.", "The cohesive energy is relative to free atoms, and not to free molecules.", "An organic compound can lie far above the hull and still keep, since its bonds change only over high barriers.", "The groups are judged by their atoms' distances, and leave out bonds to metals.", "A label such as H1 counts that element's sites, in the structure's order.", "Our list of phases has no other structure of this formula, so none was compared."], "caution": "Some of these results are doubtful; see the notes after them.", "structure": {"cell": {"a": 8.034, "b": 8.649, "c": 12.199, "beta": 91.98}, "sites": [["N", "4e", 0.229, 0.0442, 0.4038], ["H", "4e", 0.0557, 0.6007, 0.828], ["H", "4e", 0.1303, 0.6673, 0.5582], ["H", "4e", 0.1807, 0.5813, 0.1518], ["H", "4e", 0.1619, 0.1018, 1.0066], ["H", "4e", 0.4654, 0.1627, 0.9863], ["Cr", "4e", 0.4415, 0.5935, 0.8856], ["C", "4e", 0.0283, 0.7469, 0.5693], ["C", "4e", 0.0574, 0.6123, 0.1215], ["C", "4e", 0.074, 0.0108, 0.367], ["C", "4e", 0.1318, 0.2107, 0.9672], ["C", "4e", 0.2584, 0.1826, 0.4509], ["C", "4e", 0.3331, 0.7257, 0.3613], ["C", "4e", 0.3653, 0.1656, 0.6706], ["C", "4e", 0.3974, 0.5524, 0.7389], ["C", "4e", 0.4325, 0.2154, 0.48], ["O", "4e", 0.2458, 0.211, 0.7103], ["O", "4e", 0.2647, 0.6081, 0.3498], ["O", "4e", 0.3665, 0.5343, 0.6466], ["O", "4e", 0.4533, 0.6182, 0.0543]], "relaxed_in": "r²SCAN+rVV10", "before_relaxation": {"source": "a measured one from the Crystallography Open Database", "space_group": "P2_1/c", "cell": {"a": 8.106, "b": 9.046, "c": 12.615, "beta": 92.18}, "sites": [["N", "4e", 0.2369, 0.0562, 0.4073], ["H", "4e", 0.0514, 0.5603, 0.8463], ["H", "4e", 0.0851, 0.6592, 0.5656], ["H", "4e", 0.1504, 0.6122, 0.1385], ["H", "4e", 0.1849, 0.1106, 0.9897], ["H", "4e", 0.4878, 0.1863, 0.9744], ["Cr", "4e", 0.4406, 0.586, 0.8898], ["C", "4e", 0.0037, 0.7307, 0.5725], ["C", "4e", 0.0426, 0.6336, 0.1157], ["C", "4e", 0.0787, 0.0312, 0.3756], ["C", "4e", 0.1563, 0.2017, 0.9601], ["C", "4e", 0.275, 0.1895, 0.4483], ["C", "4e", 0.3247, 0.744, 0.3608], ["C", "4e", 0.3649, 0.1585, 0.6634], ["C", "4e", 0.3989, 0.547, 0.7441], ["C", "4e", 0.4494, 0.2113, 0.479], ["O", "4e", 0.2461, 0.2018, 0.6995], ["O", "4e", 0.2545, 0.6352, 0.3437], ["O", "4e", 0.3692, 0.5308, 0.656], ["O", "4e", 0.4434, 0.6106, 0.0524]]}}, "values": {"formation_energy_eV_per_atom": -0.345, "energy_above_hull_meV_per_atom": 393, "cohesive_energy_eV_per_atom": 5.4, "band_gap_eV": 1.72, "gap_is_direct": true, "least_direct_gap_eV": 1.72, "density_g_per_cm3": 1.91, "volume_Å3_per_atom": 10.59, "magnetic_order": "none", "covalent_groups_of_non_metals_per_formula_unit": {"C6H5NO": 1, "CO": 3}, "dimensions_of_bonding": 0, "is_polar": false, "nearest_neighbours_Å": {"H–C": 1.08, "C–O": 1.16, "N–C": 1.34, "Cr–C": 1.81}, "neighbours": {"N": "2 C at 1.34 and 1.35 Å (119° apart) and 1 Cr at 2.10 Å", "H1, H2, H3, H4 and H5": "1 C at 1.08 to 1.09 Å", "Cr": "4 C (3 at 1.81 to 1.85 and 1 at 2.17 Å), 2 O at 2.07 and 2.14 Å and 1 N at 2.10 Å [2 more C at 2.91 to 2.93 Å]", "C1, C2 and C4": "1 H at 1.08 Å and 2 C at 1.38 to 1.39 Å (C–C–C 119°)", "C3": "1 H at 1.08 Å, 1 N at 1.34 Å and 1 C at 1.38 Å (N–C–C 122°)", "C5": "1 N at 1.35 Å and 2 C at 1.39 and 1.46 Å", "C6, C7 and C8": "1 O at 1.16 Å and 1 Cr at 1.81 to 1.85 Å (O–C–Cr 176 to 177°)", "C9": "1 H at 1.09 Å, 1 O at 1.32 Å, 1 C at 1.46 Å (O–C–C 118°) and 1 Cr at 2.17 Å", "O1, O2 and O3": "1 C at 1.16 Å", "O4": "1 C at 1.32 Å and 2 Cr at 2.07 and 2.14 Å"}, "shortest_distances_of_other_pairs_Å": {"Cr–Cr": 3.33}, "lowest_mixture_of_other_formulas": [{"formula": "C", "share_of_atoms": 0.412}, {"formula": "NH4HCO3", "space_group": "Pccn", "share_of_atoms": 0.25, "formation_energy_eV_per_atom": -0.965, "structure_is_from": "the Materials Project"}, {"formula": "CrO(OH)", "space_group": "Pmn2_1", "share_of_atoms": 0.2, "formation_energy_eV_per_atom": -1.982, "structure_is_from": "the Materials Project"}, {"formula": "NH4CH2O2N", "space_group": "Ibam", "share_of_atoms": 0.138, "formation_energy_eV_per_atom": -0.731, "structure_is_from": "the Materials Project"}], "energy_above_that_mixture_meV_per_atom": 393}, "measured": ["Measured at 298 K: a = 8.106 Å, b = 9.046 Å, c = 12.615 Å and β = 92.18° (Alvarez et al., Dalton transactions, 2010; COD 7024820). The relaxed volume is 8.3% smaller. In the measured cell, the relaxed fractional coordinates put every atom but H within 0.27 Å of its measured place, and every H within 0.44 Å. A measured place of H is often rough, above all where it was found with X-rays, which hardly see H and put it too near the atom that it is bonded to."], "notes_on_the_results": {"notes": ["DFT reaches this structure both by itself and after a learned potential has taken the relaxation's first steps. No distortion of lower symmetry was looked for, except any that an order of spins or orbitals brings, so the crystal may be unstable against one.", "Its volume ends 8% smaller than in the measured structure from which it began. The calculation leaves out thermal and zero-point expansion.", "Through its 1 N and 2 O, Cr shares an edge with 1 Cr. That count leaves out C.", "The strongest bonds, judged by their lengths, form separate Cr₂C₁₈O₈N₂H₁₀ groups, and the shortest contact between those is H–O at 2.42 Å. Between atoms other than H it is O–O at 3.07 Å.", "The formation energy is relative to N₂ molecules, H₂ molecules, antiferromagnetic bcc Cr, graphite and O₂ molecules.", "No moments survive from a start with parallel spins.", "The band gap is direct, at Γ. The valence bands are as high at the zone-boundary point k = (0.5, 0, 0), to within 0.01 eV. Here k is in the reciprocal axes of the conventional cell.", "In our tests on crystals of molecules, so narrow a gap in r²SCAN+rVV10 was typically 25 to 40% narrower than HSE06's."]}, "run_times": {"relaxation_and_ground_state": ["The learned potential PET-OMat, first guess at the structure, which DFT may not use (80 atoms): 46 s on 4 vCPUs (AMD EPYC).", "r²SCAN+rVV10 single point, 2 runs (80 atoms, 12 k-points, spin-polarised): 15 to 41 s each on 16 vCPUs.", "r²SCAN+rVV10 relaxation, 5 runs (80 atoms): from 23 s (8 k-points, 8 steps) to 63 s (60 k-points, 2 steps) on 16 vCPUs, summing to 3.8 min.", "r²SCAN+rVV10 single point with band energies, 2 runs (80 atoms, 12 k-points): 32 s (bands at 29 k-points) and 64 s (bands at 81 k-points) on 16 vCPUs (Intel Xeon).", "Together these used 1.7 vCPU-hours."]}}